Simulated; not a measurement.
{"subject": "Diffusion of one Ir adatom on Ag(111) under 3% of biaxial tension", "series": ["Adatoms on Ag(111) under 3% of biaxial tension, in which the adatom changes", "Ir adatoms on Ag(111), under strain, in which the biaxial strain changes"], "substrate": "The cell has Ag₆₄ and one adatom, in 11.88 × 11.88 Å at 60°, and is 22.6 Å high. It was cut from the fcc crystal (a = 4.077 Å in r²SCAN+rVV10), with close-packed rows along x, and its lowest 32 atoms are held. The clean slab was relaxed in each semilocal method, also from one random shake, which found nothing lower by over 0.02 eV. No other reconstruction was tried, whatever the real face does.", "method": {"r²SCAN+rVV10": "Plane-wave PAW in the DFT code, with a cutoff of 570 eV (the middle of a smooth one), 3 × 3 k-points centred on Γ, Gaussian smearing of 0.15 eV extrapolated to zero, and a dipole correction. Spin is collinear, with a free moment. Each site and saddle is converged to 0.03 eV/Å on DFT's own forces, and each saddle's DFT curvature along its path is negative or nearly zero, unless a doubt says otherwise. Forces had an SCF tolerance of 1e-6 eV an atom, which is looser than the default. Each energy had the default, and the program's search for lower electronic states.", "PBEsol": "Converged in the same way at its own lattice constant (-0.6%), with a cutoff of 420 eV. r²SCAN+rVV10's points didn't give its barriers, so it had a search of its own, from those paths.", "RPBE": "Converged in the same way at its own lattice constant (+3.3%), with a cutoff of 420 eV. r²SCAN+rVV10's points didn't give its barriers, so it had a search of its own, from those paths.", "search": "The learned potential PET-MAD-S v1.6.0, corrected to this case's 41 r²SCAN+rVV10 points, proposed the structures. From 6 unlike places it found 3 sites and traced 2 paths between sites, and 6 exchanges with one surface atom, of which DFT followed the lowest if it came within about 0.6 eV of the hops. Every energy here is DFT's, but which sites a saddle joins, and the stability of each point in other directions, rest on that corrected potential.", "left_out": "The energies have no zero-point or thermal part, and no spin–orbit coupling. The cell is neutral, and the surface has no defects but those named."}, "known_errors": ["No measurement on a strained, capped, alloyed or partly covered metal was compared. Against 87 measured barriers on flat faces, mostly of metals, r²SCAN+rVV10's median error is 26% (0.08 eV), more often too high than too low, which misses our mark of 20%. Between cases that share an adatom or a substrate and differ by over 0.1 eV, it has the right order in 169 of 186 pairs, with a mean error of 47% of the mean difference. The measurements have errors too, and those of different laboratories sometimes differ severalfold. On the 67 that all three have, the median errors are 25% in r²SCAN+rVV10, 26% in PBEsol and 19% in RPBE.", "Against 26 measured adsorption energies of metal atoms, nearly all on metals, r²SCAN+rVV10's median error is 26% (0.53 eV; always guessing the measured median gives 15%), and it binds too strongly in 21. That misses our mark of 10%.", "A harder search from other starts, begun on another potential, was made for 24 random cases of this sort. It changed none of 31 barriers by over 0.03 eV, and 2 more had a value in only one of the searches. Rearranged structures are only met by chance, and it met one over 0.1 eV below the usual search's lowest in 1 of those cases. In one its lowest site was 1.6 eV (20%) higher.", "In 15 random cases on flat metals, two more layers with a finer k-mesh and more vacuum changed barriers by a mean of 0.01 eV (2% of their mean size) and at most 0.03 eV, and adsorption energies by a mean of 0.04 eV (1% or less of their mean size) and at most 0.14 eV. In 1 case the larger cell gave no barrier. In one more the two cells' lowest sites were unlike structures, 2.8 eV apart.", "In 11 random cases on flat metals, a wider cell changed barriers by a mean of 0.01 eV (3% of their mean size) and at most 0.07 eV, and adsorption energies by a mean of 0.04 eV (1% of their mean size) and at most 0.11 eV. In one more the two cells' lowest sites were unlike structures, 1.1 eV apart."], "meanings": "An adsorption energy is from the clean slab and the free atom, and is negative where the atom binds. A barrier for hopping is the highest saddle on the lowest route that was found from the adatom's lowest site to a copy of it, less that site's energy. A structure counts as rearranged, and not as a site, if an atom of the slab has left its place, or if the adatom lies over 2 Å below where it would touch the slab from above (by covalent radii). In an exchange the adatom takes a surface atom's place, and that atom becomes the adatom. Its barrier also counts from the lowest site.", "doubts": ["Some of these results are doubtful; see the notes after them."], "energies_eV": {"barrier for hopping, in the easiest direction": {"r²SCAN+rVV10": 0.03, "PBEsol": 0.072, "RPBE": 0.079}, "barrier for exchange with a surface atom": {"RPBE": 0.153}, "adsorption energy": {"r²SCAN+rVV10": -3.366, "PBEsol": -3.975, "RPBE": -2.775}, "energy after an exchange, from the adatom's lowest site": {"r²SCAN+rVV10": -1.721}}, "not_found": ["r²SCAN+rVV10 has no barrier for exchange with a surface atom, as it didn't converge on a saddle at the top of the path.", "PBEsol has no barrier for exchange with a surface atom, as it didn't converge on a saddle at the top of the path."], "agreement_between_methods": ["The barrier for hopping spans 0.049 eV among these 3 methods, or 81% of their mean size.", "The adsorption energy spans 1.200 eV among these 3 methods, or 36% of their mean size.", "They agree on the sign of each energy that more than one of them gives."], "rates_per_second": {"about": "At 25, 100, 250 and 400 °C, for crossing one copy of that saddle from the site that its barrier counts from, by transition-state theory with no tunnelling or recrossing. Every method takes r²SCAN+rVV10's prefactors, which treat the adatom alone, on a held slab, as a quantum harmonic oscillator. The prefactors haven't been checked against measurements, and an error of 0.1 eV in a barrier changes a rate 49-fold at 25 °C and 5.6-fold at 400 °C.", "hopping, in the easiest direction": {"prefactor": "1.7e12, 1.7e12, 1.7e12, 1.7e12 (from vibrations of 2.2, 2.2 and 3.2 THz at the site, and 2.8 and 3.2 THz across the saddle)", "note": "The barrier is under 3 kT from 25 °C in r²SCAN+rVV10 and PBEsol, and from 100 °C in RPBE. The motion is then no longer by separate hops, and the rate is only a scale.", "r²SCAN+rVV10": "5.4e11, 6.8e11, 8.9e11, 1.0e12", "PBEsol": "1.1e11, 1.8e11, 3.5e11, 5.0e11", "RPBE": "8.0e10, 1.5e11, 3.0e11, 4.4e11", "fastest_over_slowest": "6.7, 4.6, 3, 2.3"}, "exchange with a surface atom": {"prefactor": "1.7e12, 1.7e12, 1.7e12, 1.7e12 (assumed to be that for hopping in the easiest direction, so these rates may be tenfold off or more)", "note": "The barrier is under 3 kT from 400 °C in RPBE. The motion is then no longer by separate hops, and the rate is only a scale.", "RPBE": "4.5e9, 1.5e10, 5.8e10, 1.2e11"}}, "routes_in_r²SCAN+rVV10": {"barrier for hopping, in the easiest direction": "Routes of this height span the whole plane. On the corrected potential one of them has 4 moves, of 0.9, 0.8, 0.8 and 0.9 Å, and advances by (1.5, -2.6) Å."}, "sites_and_saddles_in_r²SCAN+rVV10": {"lowest site": {"place": "an fcc hollow (above no atom of the second layer)", "nearest_neighbours_A": "3 Ag at 2.62", "height_over_the_clean_slab's_outermost_atom_A": 1.84, "most_displaced_atom_of_the_slab": "Ag, by 0.15 Å", "adatom's_Bader_charge_e": -0.26, "adatom's_Hirshfeld_moment_muB": 1.66, "cell's_moment_muB": 1.76, "change_in_the_work_function_eV": 0.07, "atoms_around_the_adatom_A": "Ir 0.00 0.00 0.00; Ag 0.00 1.86 -1.84; Ag 1.61 -0.93 -1.84; Ag -1.62 -0.93 -1.84; Ag 2.94 1.70 -1.81; Ag 0.00 -3.40 -1.81; Ag -2.95 1.70 -1.81"}, "saddle of the hop": {"energy_over_the_lowest_site_eV": 0.03, "place": "0.3 Å from a bridge", "nearest_neighbours_A": "2 Ag at 2.58, 1 Ag at 2.75", "height_over_the_clean_slab's_outermost_atom_A": 1.79, "most_displaced_atom_of_the_slab": "Ag, by 0.28 Å", "adatom's_Bader_charge_e": -0.27, "adatom's_Hirshfeld_moment_muB": 1.62, "cell's_moment_muB": 1.7, "change_in_the_work_function_eV": 0.08, "adatom's_rough_share_of_the_motion_along_the_path": 0.68, "atoms_around_the_adatom_A": "Ir 0.00 0.00 0.00; Ag -0.58 1.69 -1.86; Ag 1.18 -1.35 -1.86; Ag -1.88 -1.09 -1.68; Ag 2.32 1.34 -1.65; Ag -3.47 1.45 -1.78; Ag -0.48 -3.73 -1.78"}, "end of the exchange": {"energy_over_the_lowest_site_eV": -1.721, "nearest_neighbours_A": "1 Ag at 2.60, 1 Ag at 2.71, 2 Ag at 2.74, 2 Ag at 2.85, 2 Ag at 2.87, 1 Ag at 2.99, 1 Ag at 3.00", "height_over_the_clean_slab's_outermost_atom_A": -0.2, "most_displaced_atom_of_the_slab": "Ag, by 2.39 Å, with its neighbours 1 Ir at 2.60, 2 Ag at 2.78 Å", "place": "in the place of the atom that it pushed out", "adatom's_Bader_charge_e": -0.45, "adatom's_Hirshfeld_moment_muB": 0.0, "change_in_the_work_function_eV": -0.16, "atoms_around_the_adatom_A": "Ir 0.00 0.00 0.00; Ag 0.01 -1.34 2.22; Ag 0.00 1.68 -2.12; Ag -1.48 -0.93 -2.10; Ag 1.48 -0.93 -2.10; Ag -1.44 2.45 0.22; Ag 1.44 2.45 0.22; Ag -2.85 -0.07 0.24; Ag 2.85 -0.07 0.25; Ag -1.47 -2.60 0.22; Ag 1.47 -2.60 0.22; Ag -2.96 1.65 -2.07; Ag 2.97 1.65 -2.07; Ag 0.00 -3.50 -2.08"}, "other site 1": {"energy_over_the_lowest_site_eV": 0.005, "place": "an hcp hollow (above an atom of the second layer)", "nearest_neighbours_A": "3 Ag at 2.62", "height_over_the_clean_slab's_outermost_atom_A": 1.84, "most_displaced_atom_of_the_slab": "Ag, by 0.16 Å", "adatom's_Bader_charge_e": -0.26, "adatom's_Hirshfeld_moment_muB": 1.69, "cell's_moment_muB": 1.81, "change_in_the_work_function_eV": 0.08, "atoms_around_the_adatom_A": "Ir 0.00 0.00 0.00; Ag 0.00 -1.87 -1.83; Ag -1.62 0.94 -1.83; Ag 1.62 0.94 -1.83; Ag -2.95 -1.70 -1.81; Ag 2.95 -1.70 -1.81; Ag 0.00 3.41 -1.81; Ag 0.00 0.00 -4.08"}, "other site 2": {"energy_over_the_lowest_site_eV": 0.015, "place": "a bridge", "nearest_neighbours_A": "2 Ag at 2.57, 1 Ag at 2.82, 1 Ag at 2.93", "height_over_the_clean_slab's_outermost_atom_A": 1.76, "most_displaced_atom_of_the_slab": "Ag, by 0.32 Å", "adatom's_Bader_charge_e": -0.28, "adatom's_Hirshfeld_moment_muB": 1.57, "cell's_moment_muB": 1.68, "change_in_the_work_function_eV": 0.09, "atoms_around_the_adatom_A": "Ir 0.00 0.00 0.00; Ag -1.00 1.50 -1.83; Ag 0.80 -1.61 -1.83; Ag 2.00 1.16 -1.60; Ag -2.12 -1.22 -1.61; Ag 0.63 0.36 -4.01"}}, "in_the_other_searches": {"PBEsol": {"lowest site": {"place": "a bridge", "nearest_neighbours_A": "2 Ag at 2.52, 1 Ag at 2.77, 1 Ag at 2.80", "size_of_the_adatom's_moment_muB": 0.5}, "saddle of the easiest hop": {"place": "an hcp hollow (above an atom of the second layer)", "nearest_neighbours_A": "2 Ag at 2.54, 1 Ag at 2.59", "size_of_the_adatom's_moment_muB": 0.78}}, "RPBE": {"lowest site": {"place": "a bridge", "nearest_neighbours_A": "2 Ag at 2.60, 1 Ag at 2.83, 1 Ag at 2.85", "size_of_the_adatom's_moment_muB": 0.89}, "saddle of the easiest hop": {"place": "an hcp hollow (above an atom of the second layer)", "nearest_neighbours_A": "2 Ag at 2.62, 1 Ag at 2.66", "size_of_the_adatom's_moment_muB": 1.11}}}, "clean_surface": {"work_function_eV": {"r²SCAN+rVV10": 4.41, "PBEsol": 4.49, "RPBE": 4.13}, "top_layer's_d_band_centre_from_the_Fermi_level_eV": {"r²SCAN+rVV10": {"Ag": -4.35}}}, "free_atom": {"moment_muB": {"r²SCAN+rVV10": 3.0, "PBEsol": 3.0, "RPBE": 3.0}}, "notes_on_the_results": {"doubts": ["The search in RPBE ended with a site or path that DFT hadn't converged and that might change a barrier.", "The methods give the adatom unlike spins at its lowest site, with 1.7 μB in r²SCAN+rVV10, 0.5 μB in PBEsol and 0.9 μB in RPBE."]}, "run_times": ["r²SCAN+rVV10 relaxation of a bulk metal in the DFT code (1 atoms): 8 s on 8 vCPUs (AMD EPYC).", "r²SCAN+rVV10 relaxation of a clean slab (64 atoms): 330 s on 16 vCPUs (AMD EPYC).", "search for sites and paths on the learned potential PET-MAD-S v1.6.0 (65 atoms): 263 s on 8 vCPUs (AMD EPYC).", "r²SCAN+rVV10 single points that steer the search in the DFT code, 5 runs (65 atoms): 21 to 28 s each on one H100.", "search for sites and paths on the learned potential PET-MAD-S v1.6.0, corrected to the DFT points so far, 19 runs (65 atoms): 133 to 802 s each on 8 vCPUs (AMD EPYC, Intel Xeon).", "r²SCAN+rVV10 points that settle a minimum, and its search for lower states, in the DFT code, 6 runs (65 atoms): 40 to 55 s each on one H100.", "r²SCAN+rVV10 points that settle a saddle, and its search for lower states, in the DFT code, 5 runs (65 atoms): 48 to 106 s each on one H100.", "r²SCAN+rVV10 single point of a clean slab, with the search for lower states, in the DFT code (64 atoms): 38 s on one H100.", "r²SCAN+rVV10 states of a free atom in the DFT code (1 atoms): 242 s on 8 vCPUs (AMD EPYC).", "r²SCAN+rVV10 single points for the adatom's vibrations in the DFT code, 2 runs (65 atoms): 64 to 80 s each on one H100.", "PBEsol relaxation of a bulk metal in the DFT code (1 atoms): 8 s on 8 vCPUs (AMD EPYC).", "PBEsol relaxation of a clean slab, 2 runs (64 atoms): 21 to 232 s each on 16 vCPUs (AMD EPYC).", "PBEsol single point of a clean slab, with the search for lower states, in the DFT code (64 atoms): 393 s on 16 vCPUs (Intel Xeon).", "PBEsol states of a free atom in the DFT code (1 atoms): 30 s on 8 vCPUs (AMD EPYC).", "PBEsol points that settle a minimum, and its search for lower states, in the DFT code, 4 runs (65 atoms): 27 to 43 s each on one H100.", "PBEsol points that settle a saddle, and its search for lower states, in the DFT code, 4 runs (65 atoms): 35 to 77 s each on one H100.", "PBEsol single points that steer the search in the DFT code, 2 runs (65 atoms): 14 to 16 s each on one H100.", "RPBE relaxation of a bulk metal in the DFT code (1 atoms): 8 s on 8 vCPUs (AMD EPYC).", "RPBE relaxation of a clean slab, 2 runs (64 atoms): 19 to 637 s each on 16 vCPUs (AMD EPYC, Intel Xeon).", "RPBE single point of a clean slab, with the search for lower states, in the DFT code (64 atoms): 309 s on 16 vCPUs (Intel Xeon).", "RPBE states of a free atom in the DFT code (1 atoms): 49 s on 8 vCPUs (AMD EPYC).", "RPBE points that settle a minimum, and its search for lower states, in the DFT code, 7 runs (65 atoms): 30 to 53 s each on one H100.", "RPBE points that settle a saddle, and its search for lower states, in the DFT code, 6 runs (65 atoms): 47 to 94 s each on one H100.", "RPBE single points that steer the search in the DFT code, 3 runs (65 atoms): 14 to 19 s each on one H100."]}